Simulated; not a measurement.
{"title": "A matched pair for the selective deposition of HfO₂: HfCl₄, with hexyne as the inhibitor, on oxidised TiN and on SiO₂", "precursor": "HfCl₄ [hafnium tetrachloride]", "inhibitor": "hexyne [3-hexyne]", "co-reactant": "H₂O [water]", "series": ["Selective deposition: HfCl₄ [hafnium tetrachloride], after hexyne [3-hexyne], on two surfaces. The first is each member in turn, and the second is amorphous SiO₂ with 4.1 OH per nm²", "Selective deposition: HfCl₄ [hafnium tetrachloride], after each inhibitor, on two surfaces. The first is TiN(111), with a full layer of O in the places of the next N, and H on one O in three, and the second is amorphous SiO₂ with 4.1 OH per nm²"], "method": "Plane-wave PAW DFT, on periodic slabs. Learned potentials quenched any glass and proposed the poses and paths, and r²SCAN+rVV10 refined the lowest, so it gives the structures, bond lengths and charges. The other functionals' energies are single points on those structures, with hybrids only where the slab has a gap. A lower pose or path may exist, and only a few sorts of first reaction were searched. On a layer those were up to three sorts at what is left of the surface, and one attack on the inhibitor.", "known_errors": "Such calculations failed our test of whether they predict a measured selectivity. A kinetic rule, which we fixed beforehand, turned their energies into a call of growth on one surface, on the other, or with no selectivity. It was right for 22 of 50 published cases (44%), where always saying “no selectivity” is right for 25. Of the 25 selective cases it got 6 and had 3 backwards, and it called 9 of the other 25 selective. Where all the functionals agreed it was right for 19 of 38. On 24 further cases it got 11, as does that same guess. This tests the slabs, the energies and that rule together, and says nothing of any one energy's accuracy. The simpler comparisons of rates that are given here weren't tested themselves, and neither they nor the methods' agreement should be read as a forecast of whether or where a film grows. Each surface is one small, ideal patch, which is taken to stay as it is. A rate is that of the most reactive site that was found, however scarce, so a face with few such sites can seem as reactive as one with many. Steps, grain boundaries, dirt, later reactions, the precursor's decomposition in the gas and the growth of nuclei are left out, so a ratio of first steps' rates isn't a film's selectivity. This method's transition states missed our check against measurements: r²SCAN+rVV10 put 18 of 19, mostly of small molecules on silicon and metals, lower against the gas than experiments do, and was off by 0.38 eV on average (76% of their mean size, or 3.7 decades in a rate at 250 °C), and rev-vdW-DF2 by 0.30 eV (59%). A second check judged r²SCAN+rVV10's mean errors by pass marks that we fixed beforehand. Its measurements are mostly of small molecules, and its desorptions mostly of weakly bound ones, near 200 K. The 55 free-energy barriers to desorption from metals were 22% off, mostly too high, which passes, but is no better than guessing one value for all (rev-vdW-DF2 was 30% off, mostly too low, and misses). Without Au and Ag r²SCAN+rVV10's error is 32%, which would miss. The 31 on bare oxides and graphite were 18% off, which passes (rev-vdW-DF2 was 29% off, and misses). The 20 prefactors of desorption were 1.5 decades off, mostly too high, which only just passes, but is no better than guessing one value for all. The 16 free-energy barriers to a first reaction on metals were 26% off, mostly too low, which misses (rev-vdW-DF2 was 26% off, mostly too low, and misses). The 14 free-energy barriers to a layer's decomposition on metals were 51% off, mostly too high, which misses, and is no better than guessing one value for all (rev-vdW-DF2 was 50% off, and misses). The worst was four times too high, in a perfect layer that left its fragments no free site, and 3 more layers gave no value. The 10 chances that a precursor reacts at a collision were 4.2 decades off, too high in 8, which misses, and is no better than guessing one value for all (rev-vdW-DF2 was 4.0 decades off, too high in 8, and misses). About half of those references are our estimates from the dose that saturates a face, whereas the calculation is for its best site. The 12 chances that H₂ or CH₄ reacts at a collision with a metal were 1.6 decades off, too high in 12, which passes (rev-vdW-DF2 was 1.0 decades off, too high in 10, and passes). The 43 full layers' densities were 27% off, which misses. On metals the outcome was right for 42 of 43 molecules that react on heating, and 18 of 27 that leave whole, which misses. Another 5 of its slowest cases hadn't ended. No rate was checked for a precursor of Mo, Ru or Hf, on a native oxide, or for any precursor on a layer. Our oxidised TiN ends in a closed, ordered layer, in which each O is bonded to three Ti, with no terminal OH or open Ti. In r²SCAN+rVV10 at 250 °C, eight inhibitors reacted 3 to 26 decades more slowly on it than on our amorphous TiO₂, so a real, disordered oxide on TiN may be far more reactive. The SiO₂ slab isn't in its lowest form. The values here count from the slab as it was prepared, unless they say otherwise.", "definitions": "Energies are electronic ones, in eV, with no zero-point term. A binding energy, a top and a reaction energy count from the surface and the molecule apart, and are negative where they lie lower. A reaction's top is its highest saddle, or what stands in for one, and its products may lie higher still. Its barrier is that top above the whole molecule's bound state, as it's given. No barrier was searched between that state and the gas or a path's start, so the desorption barrier is taken as the binding's size. A reaction's values are those of the site where its path was followed, and its product may lie lower at another. A table of the fastest reaction's rates takes each method's own fastest at each temperature. But on a layer each reaction's way in from the gas was followed too, and gives the top where it's the harder step. A layer's loss counts from the intact layer, with any co-reactant apart. It's that of one of the better-held molecules, so a weaker one may go sooner, and the last ones later. A method that has no value for it is given r²SCAN+rVV10's in the fates. Those and the uptakes are a freshly dosed layer's, before any co-reactant. A star marks what is bound to the surface, and ·H a molecule or ligand that has taken up a hydrogen.", "rates": {"about": "Rates are by transition-state theory, from each named method's energies on r²SCAN+rVV10's structures, with a value for each temperature. The spread is the range of the methods' logarithms. rev-vdW-DF2 and optB88-vdW are close kin, so their agreement shows little. Gases are ideal, with their translation, rigid rotation, symmetry number and spin. Calculated vibrations are r²SCAN+rVV10's harmonic ones, of the whole molecule and of the surface's light atoms that it engages. A small imaginary one counts as real, and any under 50 cm⁻¹ is raised to that. Vibrations from the clean face are r²SCAN+rVV10's harmonic ones for the same sort of state without the inhibitor, so they leave out any entropy that crowding takes. Estimated vibrations come from a rule of ours, which turns a gas's rigid motions into soft vibrations and is fitted to calculated ones, so their prefactors are only typical ones. On 919 calculated states, most of them outside that fit, it misses the free energy's thermal part by 12% on average (about 13-fold in a rate at 280 °C), and by far more with bulky ligands, so it's shifted to match a like calculated state where there is one. Every site is taken to cover 0.2 nm², to match the calculated one, to ignore its neighbours and to trap each molecule that strikes it while it's empty. Desorption follows from that by detailed balance. “At once” marks a constant over kT/h, about 10¹³ s⁻¹, where this theory fails and no spread is given. A reaction's rate is how fast an unreacted site is converted for good, if that were its only reaction. A product can fall back until its by-product leaves, or until a further step uses it up, which is assumed to take a second. Only the time that a site spends unreacted is counted, so a rate can exceed that step's. A layer's group that leaves as a molecule counts as lost only once it's in the gas. The rate includes the wait for a molecule, so it can't exceed the collisions, and methods that all reach that limit may still differ on the barrier. Tunnelling, other conformers and a weakly bound molecule's free gliding are left out, so the spread isn't the whole error. These are single steps on an ideal face, and not rates of growth.", "celsius": [150, 250, 350], "pressures_Pa": {"precursor": 10, "inhibitor": 100, "co-reactant": 100}}, "surfaces": {"oxidised TiN": {"is": "TiN(111), with a full layer of O in the places of the next N, and H on one O in three", "note": "The full, ordered layer is an idealised ending.", "work_function_eV": {"r²SCAN+rVV10": 3.53}}, "SiO₂": {"is": "amorphous SiO₂ with 4.1 OH per nm²", "note": "This is one patch of 1.5 nm² of one glass, whose sites differ from each other and from other patches'. It has strained small rings, and hollows about 5 Å deep.", "slab's_band_edges_from_the_vacuum_eV": {"r²SCAN+rVV10": {"highest_filled": -8.15, "lowest_empty": -1.93}, "HSE06-D3(BJ)": {"highest_filled": -9.09, "lowest_empty": -1.75}}}}, "precursor_on_the_clean_surfaces": {"oxidised TiN": {"cell": "0.93 nm², 112 atoms before the gas, 3×3 k-points and 540 eV", "doubts": ["Some of these results are doubtful; see the notes after them."], "whole_molecule": {"shortest_distances_Å": {"its Hf to the face's O": 2.01, "its Cl to the face's H": 1.93}, "its_most_stretched_bond": "Hf–Cl, by 6%", "bader_charge_of_the_bound_molecule_e": -0.05, "binding_energy_eV": {"r²SCAN+rVV10": -1.36, "rev-vdW-DF2": -1.13, "optB88-vdW": -1.34, "spread": "0.23 eV (17%)"}, "vibrations": "calculated", "desorption": {"log10_prefactor_per_second_at_250_C": 18.1, "log10_rate_constant_per_second": {"r²SCAN+rVV10": [2.4, 5.4, 7.4], "rev-vdW-DF2": [5.1, 7.6, 9.2], "optB88-vdW": [2.7, 5.6, 7.6], "spread": [2.7, 2.2, 1.8]}}}, "fastest_reaction_by_r²SCAN+rVV10_at_250_C": {"equation": "O–H* + HfCl₄ → O–HfCl₃* + HCl", "doubts": ["Some of these results are doubtful; see the notes after them."], "sort": "exchange of its Cl with the face's O–H", "lengths_at_its_top_Å": {"O–H, parting": 1.54, "H–Cl, forming": 1.36, "Hf–O, forming": 2.19}, "reaction_energy_with_the_by_product_in_the_gas_eV": {"r²SCAN+rVV10": -1.3, "rev-vdW-DF2": -1.12, "optB88-vdW": -1.27, "spread": "0.18 eV (14%)"}, "desorption_barrier_of_the_by_product_eV": {"r²SCAN+rVV10": 0.26, "rev-vdW-DF2": 0.24, "optB88-vdW": 0.3, "spread": "0.06 eV (23%)"}, "vibrations": "calculated", "log10_prefactor_per_second_at_250_C": 13.4, "notes_on_the_results": {"doubts": ["An approximate top stands in for its transition state, so its rate is rough.", "Its saddle is DFT's version of a proposed path's top, and wasn't joined to the reactants and the product, so a higher one may lie on the way."]}}, "notes_on_the_results": {"doubts": ["One of the face's protons moved to, or well towards, another atom under the bound molecule. The binding includes that, and no barrier to it was searched for."]}}, "SiO₂": {"whole_molecule": {"shortest_distances_Å": {"its Hf to the face's O": 2.32, "its Cl to the face's H": 2.36}, "its_most_stretched_bond": "Hf–Cl, by 6%", "bader_charge_of_the_bound_molecule_e": -0.04, "binding_energy_eV": {"r²SCAN+rVV10": -1.32, "rev-vdW-DF2": -1.03, "optB88-vdW": -1.28, "HSE06-D3(BJ)": -1.36, "ωB97M-V": -1.44, "spread": "0.41 eV (31%)"}, "vibrations": "calculated", "desorption": {"log10_prefactor_per_second_at_250_C": 17.4, "log10_rate_constant_per_second": {"r²SCAN+rVV10": [3.0, 5.7, 7.6], "rev-vdW-DF2": [6.4, 8.5, 9.9], "optB88-vdW": [3.5, 6.2, 8.0], "HSE06-D3(BJ)": [2.5, 5.4, 7.3], "ωB97M-V": [1.6, 4.6, 6.7], "spread": [4.8, 3.9, 3.2]}}}, "fastest_reaction_by_r²SCAN+rVV10_at_250_C": {"equation": "O–H* + HfCl₄ → O–HfCl₃* + HCl", "sort": "exchange of its Cl with the face's O–H", "lengths_at_its_top_Å": {"O–H, parting": 1.39, "H–Cl, forming": 1.43, "Hf–O, forming": 2.1}, "reaction_energy_with_the_by_product_in_the_gas_eV": {"r²SCAN+rVV10": -0.56, "rev-vdW-DF2": -0.43, "optB88-vdW": -0.59, "HSE06-D3(BJ)": -0.66, "ωB97M-V": -0.67, "spread": "0.24 eV (43%)"}, "desorption_barrier_of_the_by_product_eV": {"r²SCAN+rVV10": 0.5, "rev-vdW-DF2": 0.4, "optB88-vdW": 0.49, "HSE06-D3(BJ)": 0.43, "ωB97M-V": 0.49, "spread": "0.10 eV (20%)"}, "vibrations": "calculated", "log10_prefactor_per_second_at_250_C": 12.5}}}, "inhibitor_layers": {"oxidised TiN": {"form": "a layer of C₆H₁₁ from hexyne, held by C–O bonds, in place of some of the face's H (hexyne + H* → C₆H₁₁*)", "molecules_in_the_cell": 5, "molecules_per_nm2": 3.1, "height_Å": 5.3, "bonds_to_the_face": {"C–O": {"for_each_molecule": 1.0, "mean_Å": 1.41}}, "share_of_the_face_hidden_from_above": 0.93, "widest_opening_from_above_Å": 1.5, "widest_opening_with_one_missing_Å": 2.4, "face's_protons_left_in_the_cell": {"O–H": 2}, "energy_of_adding_the_first_eV": {"r²SCAN+rVV10": -1.43, "rev-vdW-DF2": -1.33, "optB88-vdW": -1.46, "spread": "0.13 eV (9%)"}, "loss_by_heat": {"equation": "C₆H₁₁O* + H* → C₆H₁₂O", "doubts": ["The C₆H₁₂O that leaves is the enol. The ketone wasn't searched, and may leave sooner.", "Some of these results are doubtful; see the notes after them."], "note": "In r²SCAN+rVV10 its top is crossed far faster than this, and the rate is set by the escape of what leaves.", "reaction_energy_with_the_by_product_adsorbed_eV": {"r²SCAN+rVV10": 1.56, "rev-vdW-DF2": 1.43, "optB88-vdW": 1.44, "spread": "0.13 eV (8%)"}, "reaction_energy_with_the_by_product_in_the_gas_eV": {"r²SCAN+rVV10": 2.71, "rev-vdW-DF2": 2.47, "optB88-vdW": 2.8, "spread": "0.33 eV (12%)"}, "vibrations": "calculated", "notes_on_the_results": {"doubts": ["The step C₆H₁₁O* + H* → C₆H₁₂O uses up a cell's 2 remaining acidic H, so by itself it can take at most 2 of its 5 molecules, and only thins the layer.", "The layer is crowded, in that its weakest molecule gains up to 0.3 eV less than a lone one in r²SCAN+rVV10. Any one molecule's loss can relieve that, so a fast loss may only thin the layer.", "This layer's loss to H₂ begins with a plain C–O scission, over a far lower top. That wasn't searched as a loss by heat, so the layer may go far sooner than this."]}}, "loss_by_H₂O": {"equation": "C₆H₁₁O* + H₂O → C₆H₁₂O + OH*", "doubts": ["An estimate of a top's vibrations is raised by 0.13 eV at 500 K, which is the median excess of the calculated ones in like losses.", "The C₆H₁₂O that leaves is the enol. The ketone wasn't searched, and may leave sooner.", "Some of these results are doubtful; see the notes after them."], "reaction_energy_with_the_by_product_in_the_gas_eV": {"r²SCAN+rVV10": 0.39, "rev-vdW-DF2": 0.37, "optB88-vdW": 0.65, "spread": "0.28 eV (72%)"}, "vibrations": "estimated", "notes_on_the_results": {"doubts": ["The layer is crowded, in that its weakest molecule gains up to 0.3 eV less than a lone one in r²SCAN+rVV10. Any one molecule's loss can relieve that, so a fast loss may only thin the layer."]}}}, "SiO₂": {"form": "a layer of C₆H₁₁ from hexyne, held by C–O bonds, in place of some of the face's H (hexyne + H* → C₆H₁₁*)", "doubts": ["Some of these results are doubtful; see the notes after them."], "molecules_in_the_cell": 5, "molecules_per_nm2": 3.4, "height_Å": 4.4, "bonds_to_the_face": {"C–O": {"for_each_molecule": 1.0, "mean_Å": 1.39}}, "share_of_the_face_hidden_from_above": 0.94, "widest_opening_from_above_Å": 1.2, "widest_opening_with_one_missing_Å": 4.1, "face's_protons_left_in_the_cell": {"O–H": 1}, "energy_of_adding_the_first_eV": {"r²SCAN+rVV10": -1.68, "rev-vdW-DF2": -1.61, "optB88-vdW": -1.79, "HSE06-D3(BJ)": -1.78, "ωB97M-V": -1.64, "spread": "0.18 eV (11%)"}, "notes_on_the_results": {"doubts": ["By r²SCAN+rVV10 this form wouldn't be taken up in 100 s at 100 Pa and then stay for a second, between 100 and 300 °C, so the layer may not form.", "The layer with a hole lies 0.3 eV above the best packing of as many molecules, and one of its face's atoms is 1.6 Å from its place on the clean face. So the hole may be more reactive than a site that was never filled."]}}}, "precursor_on_a_full_layer": {"oxidised TiN": {"note": "These take the layer as given, though r²SCAN+rVV10 doesn't show it to stay at 250 or 350 °C.", "whole_molecule": {"shortest_distances_Å": {"its Hf to an inhibitor's H": 3.38}, "height_of_its_Hf_above_the_undisturbed_layer's_highest_heavy_atom_Å": 2.1, "bader_charge_of_the_bound_molecule_e": 0.01, "binding_energy_eV": {"r²SCAN+rVV10": -0.44, "rev-vdW-DF2": -0.38, "optB88-vdW": -0.56, "spread": "0.18 eV (41%)"}, "vibrations": "estimated", "desorption": {"log10_rate_constant_per_second": {"r²SCAN+rVV10": [12.6, "at once", "at once"], "rev-vdW-DF2": ["at once", "at once", "at once"], "optB88-vdW": [11.1, 12.2, 12.8]}}}}, "SiO₂": "It wasn't calculated, since this layer isn't shown to stay at any of these temperatures, by any of the methods."}, "precursor_on_a_layer_with_one_molecule_missing": {"oxidised TiN": {"note": "These take the layer as given, though r²SCAN+rVV10 doesn't show it to stay at 250 or 350 °C.", "whole_molecule": {"shortest_distances_Å": {"its Hf to an inhibitor's H": 3.14}, "height_of_its_Hf_above_the_undisturbed_layer's_highest_heavy_atom_Å": 1.1, "bader_charge_of_the_bound_molecule_e": 0.02, "binding_energy_eV": {"r²SCAN+rVV10": -0.57, "rev-vdW-DF2": -0.46, "optB88-vdW": -0.69, "spread": "0.23 eV (40%)"}, "vibrations": "estimated", "desorption": {"log10_prefactor_per_second_at_250_C": 16.5, "log10_rate_constant_per_second": {"r²SCAN+rVV10": [11.0, 12.1, 12.8], "rev-vdW-DF2": [12.4, "at once", "at once"], "optB88-vdW": [9.5, 10.9, 11.8], "spread": [2.9, null, null]}}}, "fastest_reaction_by_r²SCAN+rVV10_at_250_C": {"equation": "O–H* + HfCl₄ → O–HfCl₃* + HCl", "sort": "exchange of its Cl with the face's O–H", "lengths_at_its_top_Å": {"O–H, parting": 1.62, "H–Cl, forming": 1.36, "Hf–O, forming": 2.23}, "reaction_energy_with_the_by_product_in_the_gas_eV": {"r²SCAN+rVV10": -0.43, "rev-vdW-DF2": -0.13, "optB88-vdW": -0.36, "spread": "0.30 eV (70%)"}, "desorption_barrier_of_the_by_product_eV": {"r²SCAN+rVV10": 0.43, "rev-vdW-DF2": 0.35, "optB88-vdW": 0.43, "spread": "0.08 eV (19%)"}, "vibrations": "from the clean face and estimated", "log10_prefactor_per_second_at_250_C": 11.8}}, "SiO₂": "It wasn't calculated, since this layer isn't shown to stay at any of these temperatures, by any of the methods."}, "comparison": {"about": "These are calculated steps on ideal slabs, and no forecast of whether or where a film grows, even where the methods agree. A rule that we built on such steps called 22 of 50 published cases of selective deposition rightly (44%), where always saying “no selectivity” gets 25. What follows comes from the same states as the rates above. The precursor's uptake is how often an empty site gains it for at least a second. Where the bound molecule stays that long, every collision is assumed to count, less any that a calculated saddle before that state turns back. Otherwise it's the collisions times the chance of its likeliest reaction that leaves its central atom there. It has a range where a product can fall back or carry that atom off, or where the whole molecule, if it ignored its neighbours, would fill most sites but leaves within a second, as the further step that uses that state up takes a second or no time. Where r²SCAN+rVV10 has a by-product leave within that second, its calculated exit is the further step, and gives no range. By our own criterion the inhibitor stays where a lone molecule takes the layer's form within 100 s at 100 Pa, and then can't return to the gas within a second. A form that loses an H to a metal, or an acidic one to a bare metallic nitride's N or a metal's adsorbed O (whose hop to the metal is assumed), stays instead unless it's over 0.2 eV uphill in free energy, with that H adsorbed or gone as H₂ at 0.1 Pa, and always where we lack the H's energy. The layer is then taken to be complete, unless heat removes one of its molecules, or takes one over the top of a scission on a metal (other than a β hydrogen's), within a second, which may only thin it, and the precursor then has no rate. Nor has it where a form that wouldn't last crosses such a top, or loses one of two fragments other than H, sooner than it returns to the gas. Otherwise, where no form stays the surface is taken to be clean, though a few molecules may still break there, and where only another form does, whose layer wasn't calculated, the precursor has no rate. A layer is full by our own cut-off on what a further molecule gains, and a missing molecule's site is as it was before the inhibitor came. Further bonds, cross-links and reactions of a molecule's leftover ligands are left out, and only a few sorts of loss were searched. A form that has given off a by-product is assumed not to return, though on a hydroxylated oxide it might, by taking a neighbouring OH's proton.", "the_inhibitor's_fate": {"oxidised TiN": {"note": "These leave out a possible way of decomposing, which wasn't searched.", "r²SCAN+rVV10": ["stays unless it decomposes", "doesn't stay", "doesn't stay"], "rev-vdW-DF2": ["stays but may not fill its layer", "doesn't stay", "doesn't stay"], "optB88-vdW": ["stays unless it decomposes", "doesn't stay", "doesn't stay"]}, "SiO₂": {"r²SCAN+rVV10": ["reacts too slowly to stay", "reacts too slowly to stay", "reacts too slowly to stay"], "rev-vdW-DF2": ["reacts too slowly to stay", "reacts too slowly to stay", "reacts too slowly to stay"], "optB88-vdW": ["reacts too slowly to stay", "reacts too slowly to stay", "reacts too slowly to stay"], "HSE06-D3(BJ)": ["reacts too slowly to stay", "reacts too slowly to stay", "reacts too slowly to stay"], "ωB97M-V": ["reacts too slowly to stay", "reacts too slowly to stay", "reacts too slowly to stay"]}}, "log10_of_the_precursor's_uptake_on_oxidised TiN_over_that_on_SiO₂": {"without the inhibitor": {"r²SCAN+rVV10": [0.0, 0.0, -0.1], "rev-vdW-DF2": [-0.1, -0.2, -0.2], "optB88-vdW": [0.0, 0.0, -0.1], "spread": [0.1, 0.2, 0.1]}}, "at_250_C": {"the inhibitor": "By r²SCAN+rVV10, on oxidised TiN the inhibitor doesn't stay, and on SiO₂ it reacts too slowly to stay. On oxidised TiN that is the result of our closed, ordered layer of O, and a disordered oxide may well take the inhibitor up.", "without the inhibitor": "By r²SCAN+rVV10, on oxidised TiN the precursor is taken up by reacting (O–H* + HfCl₄ → O–HfCl₃* + HCl), at very roughly 10^4 s⁻¹. On oxidised TiN the top is approximate, so the rate is rough. On oxidised TiN part of that reaction's way has no calculated top, so the rate may be too high. On SiO₂ the precursor is taken up by reacting (O–H* + HfCl₄ → O–HfCl₃* + HCl), at about 10^4 s⁻¹. Its calculated uptake is within tenfold on the two by all 3 methods. It's over 1 s⁻¹ on both by all 3 methods."}}, "run_times": {"about": "Measured hours of all the calculations that this pair draws on, most of which other records share. A card is a GPU.", "programs": ["dft", "dft", "PET-MAD-S 1.6.0", "dft-python", "simple-dftd3 1.7"], "r²SCAN+rVV10": {"core_hours": 2685.49}, "rev-vdW-DF2": {"core_hours": 278.43}, "optB88-vdW": {"core_hours": 313.21}, "HSE06-D3(BJ)": {"core_hours": 0.28, "card_hours": 0.11}, "ωB97M-V": {"core_hours": 0.9, "card_hours": 0.21}, "searches, and other runs": {"core_hours": 978.81, "card_hours": 0.18}}}